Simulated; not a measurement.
{"formula": "Mg2HgS3", "space_group": "Fdd2", "property": "doping limits", "method": {"name": "r²SCAN supercells of the charged native defects, at one k-point, corrected for their size, and set against HSE06's band edges", "program": "VASP 6.6.1, with our DFT code for the band edges and the permittivity, and pydefect 0.10.1 for the correction", "known_error": "Where two crystals' limits differed by 0.75 eV or more, the one with the lower value had reached the higher measured carrier density in 26 of 26 p-type pairs, mostly against three oxides, and 36 of 47 n-type ones, and in wide gaps the limits can be too hopeful by 0.7 eV or more."}, "notes": ["The limits are from vacancies of Mg, Hg and S; interstitial Mg, Hg and S; the antisites S on Mg, S on Hg, Mg on S and Hg on S. Net charges are in brackets, with any spin. With its electrons paired, each is taken at its usual charges, or, if it has none, at growing charges of both signs, up to one that is too great for it, and beyond 4 only as far as its ions' full charges lead. Unpaired electrons are tried where one of those states has a level for them. A listed state needn't be the defect's stable one anywhere in the gap, and at a high charge may include carriers that the host traps beside it. The supercell has 72 atoms, and its images lie 11.5 Å apart. There, at one mean-value k-point, away from Γ, VASP relaxed 111 defect structures with PBEsol, and then, with r²SCAN, each defect's best at each charge that it held. A relaxation stops, often at its first step in the second functional, once it is predicted to gain under 4 meV more in the first or 8 meV in the second, and that gain is counted. One that runs out of steps may have up to 50 meV left. The size correction (after Kumagai and Oba) uses a static permittivity of 9.1 to 9.9 by axis.", "A limit is the Fermi level at which the first of these native defects costs nothing, and says nothing of whether a dopant dissolves or is shallow.", "The remaining notes are on the crystal's structure and ground state.", "The gap in r²SCAN is typically 20 to 30% too narrow, by our tests."], "values": {"host_band_gap_eV": 2.75, "p_type_limit_above_valence_band_eV": 0.46, "n_type_limit_below_conduction_band_eV": 0.03, "growth_for_these_limits": "the best for each doping"}, "structure": {"cell": {"a": 8.116, "b": 24.353, "c": 11.504}, "sites": [["Mg", "8a", 0, 0, 0], ["Mg", "8a", 0, 0, 0.4986], ["Mg", "16b", 0.0015, 0.1657, 0.4978], ["Hg", "16b", 0.0004, 0.3312, 0.4989], ["S", "16b", 0, 0.2455, 0.3684], ["S", "16b", 0.0102, 0.0811, 0.875], ["S", "16b", 0.0092, 0.4173, 0.8775]], "relaxed_in": "r²SCAN", "starting_structure": "a calculated one from the Alexandria database"}, "ground_state": {"method": "r²SCAN", "program": "our DFT code", "energy_above_hull_meV_per_atom": 34, "magnetic_order": "none"}, "notes_on_the_results": {"notes": ["Aligned by the mean electrostatic potential, HSE06's valence-band top lies 0.40 eV below r²SCAN's, and its conduction-band bottom 0.15 eV above r²SCAN's, whose gap is 2.20 eV with the supercell's settings. These values leave out spin–orbit coupling, which hardly changes the ground state's gap. The chemical potentials are bounded by the crystal's competing phases, calculated in our DFT code with r²SCAN at 0 K. Any lower form of its own formula is ignored. These energies put the crystal 34 meV per atom above its competing phases of other formulas, so it is taken as level with them, which narrows the chemical potentials' range or fixes them.", "p-type limit: 0.46 eV, counted from the valence-band top into the gap. With the Fermi level there, interstitial Mg (2+) costs nothing. This is with chemical potentials, counted from the elements at 0 K, of −3.35 eV for Mg, −0.48 eV for Hg and 0.00 eV for S, in equilibrium with elemental S, solid HgS from the Materials Project and solid MgS from the Materials Project.", "In that growth, with the Fermi level at the valence-band top, the formation energies, in the order in which the donors would pin it, are −0.92 eV for interstitial Mg (2+), −0.45 eV for interstitial Hg (2+), −0.37 eV for the S vacancy (2+), −0.09 eV for Hg on S (2+), −0.10 eV for Hg on S (4+), −0.04 eV for S on Mg (3+, spin 1/2), 0.01 eV for S on Mg (2+), 0.46 eV for S on Mg (4+), 0.63 eV for Mg on S (4+), 0.74 eV for S on Hg (3+, spin 1/2), 0.52 eV for S on Hg (2+), 1.39 eV for Mg on S (3+, spin 1/2), 1.40 eV for Hg on S (3+, spin 1/2), 0.69 eV for S on Mg (+, spin 1/2), 1.69 eV for Mg on S (2+), 0.90 eV for S on Hg (+, spin 1/2), 1.44 eV for interstitial Mg (+, spin 1/2), 1.52 eV for the S vacancy (+, spin 1/2), 1.57 eV for interstitial Hg (+, spin 1/2), 1.98 eV for Hg on S (+, spin 1/2) and 3.66 eV for Mg on S (+, spin 1/2). Where a defect costs more at a greater charge, by these energies it never takes that charge with the Fermi level in the gap. Interstitial Mg (2+) has 4 S at 2.37 to 2.44 Å.", "n-type limit: 0.03 eV, counted from the conduction-band bottom into the gap. With the Fermi level there, the Mg vacancy (2−) costs nothing. The mean of this limit and that from DD-RSH-CAM's edge is too near zero to tell whether n-type doping is hindered. This is with chemical potentials, counted from the elements at 0 K, of −2.87 eV for Mg, 0.00 eV for Hg and −0.48 eV for S, in equilibrium with elemental Hg, solid HgS from the Materials Project and solid MgS from the Materials Project.", "In that growth, with the Fermi level at the conduction-band bottom, the formation energies, in the order in which the acceptors would pin it, are −0.07 eV for the Mg vacancy (2−), 0.09 eV for the Hg vacancy (2−), 1.32 eV for S on Mg (2−), 1.50 eV for the S vacancy (2−), 2.55 eV for S on Mg (3−, spin 1/2), 1.92 eV for interstitial S (2−), 2.60 eV for Hg on S (2−), 1.70 eV for the Hg vacancy (−, spin 1/2), 1.75 eV for the S vacancy (−, spin 1/2), 1.94 eV for the Mg vacancy (−, spin 1/2), 2.22 eV for S on Mg (−, spin 1/2), 2.54 eV for interstitial S (−, spin 1/2) and 2.96 eV for Hg on S (−, spin 1/2). Where a defect costs more at a greater charge, by these energies it never takes that charge with the Fermi level in the gap. For Mg on S (2−) and Mg on S (4−) there is only a rough estimate from PBEsol, by which each would pin the Fermi level later. Around the Mg vacancy (2−), its 4 nearest S (at first 2.44 Å away) move about 0.1 Å inwards.", "HSE06 often falls short in a gap this wide. DD-RSH-CAM, a hybrid whose exact exchange follows the crystal's screening in r²SCAN, puts the band edges 3.5 eV apart, by our DFT code and without spin–orbit coupling. With its edges in place of HSE06's, the same defects would give a p-type limit of 0.92 eV and an n-type limit of 0.32 eV. In our tests on four oxides and nitrides, published n-type limits lay within about 0.2 eV of DD-RSH-CAM's, and three p-type ones between the two hybrids'.", "S on Hg (4+) is left out, since it doesn't hold that charge here, and takes electrons from the valence band or from distant atoms. S on Mg (4−), Hg on S (4−) and Hg on S (3−) are left out, since each doesn't hold that charge here, and gives electrons to the conduction band or to distant atoms. Whether a defect holds a charge was tested only in PBEsol or r²SCAN, so a state that is left out might be held with the Fermi level between r²SCAN's band edge and HSE06's. The n-type limit lies beyond r²SCAN's own band edge, so such a state could pin the Fermi level sooner. A hole or an electron in a wide orbital that is made of a band's own states is taken to move with that band's edge from r²SCAN to HSE06. The formation energies above include that change, which is 0.40 eV for the Mg vacancy (−, spin 1/2) and 0.15 eV for S on Mg (3−, spin 1/2)."]}, "run_times": {"this_property": ["Our DFT code, r²SCAN single point (24 atoms, 25 k-points): 18 s on 4 vCPUs (AMD EPYC).", "Our DFT code, HSE06 single point (24 atoms, 25 k-points): 1.7 min on 32 vCPUs (AMD EPYC).", "Our DFT code, r²SCAN single point with band energies (24 atoms, 32 k-points, bands at 4 k-points): 32 s on 4 vCPUs (AMD EPYC).", "Our DFT code, r²SCAN DFPT Γ-point phonons, permittivity and Born charges with their ground state (24 atoms, 32 k-points, further k-points of its own for the field's response): 3.4 min on 16 vCPUs (AMD EPYC).", "pydefect, finite-size charge corrections, 145 runs: 2 to 5 s each on 4 vCPUs, summing to 7.0 min.", "Our DFT code, r²SCAN DFPT permittivity and Born charges with their ground state (24 atoms, 32 k-points, further k-points of its own for the field's response): 2.0 min on 16 vCPUs (AMD EPYC).", "Our DFT code, RPA@r²SCAN dielectric matrix at one q-point with its ground state (24 atoms, 2 k-points, 2,371 empty bands, 100 eV screening cutoff): 3.1 min on 16 vCPUs (AMD EPYC).", "Our DFT code, DD-RSH-CAM single point (24 atoms, 25 k-points): 3.0 min on 32 vCPUs (AMD EPYC).", "Its runs, timed or not, include those on the perfect crystal, and any on an element, but not those behind its hull of competing phases."]}}